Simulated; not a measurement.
{"formula": "CoPtF6", "space_group": "R-3", "property": "quasiparticle band gap", "method": {"name": "G₀W₀ from r²SCAN, without phonons or spin–orbit coupling", "program": "VASP 6.6.1", "known_error": "In our tests on 16 magnetic insulators of 3d metals, G₀W₀ from r²SCAN missed the measured gap, mostly an optical one, by 0.35 eV on average and by 1.1 at worst, and was usually too narrow. Our tests of G₀W₀ on magnets broadened the response by 0.4 eV, and not by 0.1 as here, and didn't use VASP's spectral method."}, "notes": ["The d orbitals of Co are filled as in the ground state, but neither r²SCAN nor G₀W₀ has a U.", "The least direct gap is taken within one spin.", "Excitations within a partly filled d shell can absorb light far below this gap.", "VASP gives the quasiparticle levels, in the ground state's magnetic order, and our own scripts extrapolate them in k-points and basis and interpolate them between k-points.", "Coordinates of k are in the reciprocal axes of the conventional cell.", "The remaining notes are on the crystal's structure and ground state.", "r²SCAN+U can choose the wrong magnetic order, or give one to a crystal that really has none."], "caution": "Some of these results are doubtful; see the notes after them.", "values": {"band_gap_eV": 2.95, "gap_type": "indirect, but nearly direct", "valence_top_at": "near k = (0.13, 0.13, 1)", "conduction_bottom_at": "zone-boundary point k = (0, 0.5, 1)", "least_direct_gap_eV": 3.02, "least_direct_gap_at": "zone-boundary point k = (0, 0.5, 1)", "numerical_error_eV": 0.12, "band_gap_with_spin_orbit_eV": null, "band_gap_in_r²SCAN_eV": 1.52, "distance_between_the_two_spins'_valence_tops_eV": 1.48, "distance_between_the_two_spins'_conduction_bottoms_eV": 0.07, "quasiparticle_weight_at_valence_top": 0.56, "quasiparticle_weight_at_conduction_bottom": 0.67}, "structure": {"cell": {"a": 4.997, "c": 13.691}, "sites": [["Co", "3a", 0, 0, 0], ["Pt", "3b", 0, 0, 0.5], ["F", "18f", 0.0087, 0.3542, 0.2487]], "relaxed_in": "r²SCAN+U (U = 2.3 eV on Co)", "starting_structure": "a measured one from the Crystallography Open Database"}, "ground_state": {"method": "r²SCAN+U", "program": "our DFT code", "energy_above_hull_meV_per_atom": 0, "band_gap_eV": 2.49, "band_gap_with_spin_orbit_eV": 2.45, "magnetic_order": "ferromagnetic"}, "notes_on_the_results": {"notes": ["Both edges belong to the minority spin.", "The valence top of the minority spin lies 1.48 eV above the other spin's, and the conduction bottom of the minority spin lies 0.07 eV below the other spin's. So either spin may have the conduction bottom, whichever is named here. The two bottoms lie 0.03 eV apart in r²SCAN+U and 0.09 eV apart in r²SCAN.", "By their charge within the atoms' spheres, at the nearest k-points that were calculated, the states at the top are 84% Co d, and those at the bottom 46% Pt d, 21% F p and 20% Co d. In these runs r²SCAN's own gap is 1.52 eV. The electrons' permittivity ε∞, in the RPA on r²SCAN's orbitals, is 3.8 on the finest mesh. The quasiparticles' weights Z are 0.56 at the top and 0.67 at the bottom.", "Convergence: meshes of 8 and 16 k-points, with the screening and the empty bands cut off at 100 eV, put the two edge states 3.07 eV apart. Extrapolating the mesh changes that by +0.01 eV, and extrapolating the basis by −0.13 eV. These steps are numerical, and only their sum is G₀W₀'s gap. The basis's effect was found by G₀W₀ from r²SCAN+U on a coarse mesh, with cutoffs of up to 400 eV, and carried to these states by a fit on their orbitals. The gap's numerical error is about ±0.12 eV, mostly from the basis. The error of the conduction bottoms' distance is about ±0.12 eV.", "What spin–orbit coupling adds isn't given, since the runs for it can't tell the valence top from platinum's d levels.", "With a weight Z as low as 0.56 the one-step correction is unreliable, which the numerical error doesn't cover.", "The main G₀W₀ runs broaden the response by 0.1 eV, on 512 frequencies, and find the self-energy by VASP's spectral method, with their GW step on an unpatched build. Those for the basis's effect, of which only the differences are used, broaden it by 0.4 eV, on 128, with the same method and build. The numerical error has no term for either broadening, which can leave the gap too wide where the starting gap is narrow."]}, "run_times": {"this_property": ["Our DFT code, r²SCAN+U single point with band energies (8 atoms, 8×8×8 k-mesh, bands at 2 k-points, spin-polarised): 18 s on 4 vCPUs (AMD EPYC)."]}}